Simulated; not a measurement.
{"formula": "Ba2YbPuO6", "space_group": "C2/m", "property": "a calculation that gave no result", "of": {"calculation": "an absorption spectrum", "settings": {"gap": "HSE06", "wavelength": 589, "thickness": 500}}, "method": {"name": "an absorption spectrum, for the crystal as relaxed in r²SCAN", "program": "dft"}, "notes": ["The remaining notes are on the crystal's structure and ground state.", "r²SCAN binds trivalent Yb too weakly, by about 0.6 eV for each Yb atom beyond its usual error, and divalent YbCl₂ by 0.4, in our tests against measurement. It also puts Yb's filled 4f levels too high, which narrows the gap of a compound of divalent Yb or closes it.", "A partly filled 5f shell has several states in r²SCAN, and a calculation can end in one that is up to 0.1 eV per atom above the lowest, with another gap and another ranking of the magnetic orders. An order of the 5f electrons can distort a crystal far more here than it really does: in our tests it strained a cubic one by 3.5%.", "Beside the open 4f shell of trivalent Ce, Eu or Yb, the gap in r²SCAN usually opens at the 4f levels, and was 4 to 8 times too narrow in our tests on five oxides.", "r²SCAN can choose the wrong magnetic order, or give one to a crystal that really has none."], "caution": "The crystal's structure or ground state is in some doubt; see the notes after the results.", "structure": {"cell": {"a": 10.543, "b": 6.074, "c": 6.126, "beta": 125.48}, "sites": [["Ba", "4i", 0.2497, 0, 0.7456], ["Yb", "2a", 0, 0, 0], ["Pu", "2d", 0, 0.5, 0.5], ["O", "4i", 0.2556, 0, 0.1943], ["O", "8j", 0.0327, 0.253, 0.2875]], "relaxed_in": "r²SCAN", "starting_structure": "a guess, made by putting other elements into another crystal's structure, and relaxing or resizing it with learned potentials"}, "ground_state": {"method": "r²SCAN", "program": "dft", "energy_above_hull_meV_per_atom": 0, "magnetic_order": "ferromagnetic", "kind_of_order_is_decided_in_this_method": false}, "notes_on_the_results": {"notes": ["The electrons settled in another state when the spectrum was calculated.", "The remaining notes are on the crystal's structure and ground state.", "The crystal's relaxation began in space group Fm-3m with 10 atoms in the primitive cell, and didn't keep that symmetry.", "The ground state's moments on plutonium are the spins alone, without the orbital moments that spin–orbit coupling brings. The real moments on plutonium, and their order, may be quite different, or they may vanish.", "The magnetic order is undecided, since the runs disagree on how the lowest states rank."]}, "run_times": {"this_calculation": ["r²SCAN single point with independent-particle optics (20 atoms, 108 k-points, 120 empty bands, k·p interpolation between the k-points, spin-polarised): 29 min on 16 vCPUs (AMD EPYC)."]}}